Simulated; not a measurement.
{"property": "capture of carriers at a defect's level", "host": "monoclinic HfO₂", "formula": "HfO2", "space_group": "P2_1/c", "defect": "Sc on a site of Hf next to a vacancy of O", "symbol": "Sc_Hf–v_O", "level": "(0/-1)", "lies_on": "site 2 of O's 2 kinds (3 Hf at a mean 2.08 Å in the crystal)", "method": "Every value is calculated by DFT, and not measured, in our plane-wave PAW DFT code. Each is under its method's name: the screened hybrid HSE06; DD-r²SCAN, which is r²SCAN with a share of 1/ε∞ = 0.22 of unscreened exact exchange; the middle-range hybrid HISS; or plain r²SCAN, whose gap is too narrow. The cell has 144 sites, on r²SCAN's lattice, with one mean-value k-point and smooth cutoffs centred on 510 eV (HSE06 and HISS) and 540 eV (DD-r²SCAN and r²SCAN). Each charge's start came from a search of many sites, shapes and spins in r²SCAN and HSE06, on an earlier build. HSE06 relaxed those starts. To find two states that a downhill path joins, one charge's structure is then given the other charge and relaxed. Each method relaxed both states at those spins, and followed each along the line through the minima, with closed shells kept unpolarised. Lower electronic states were searched for at both minima's structures, and not at the other points. The points take a looser SCF tolerance than the default, which moved a test's energy by under 0.2 meV. Where the carrier leaves its orbital on the defect, the difference of the two curves is extended as a straight line. Levels have Kumagai and Oba's correction (Phys. Rev. B 89, 195205), and count from that method's own band edges. The ions beyond the cell are added, as a second vibration that a point charge displaces, to the relaxation energies, Huang–Rhys factors, light, barriers and cross-sections. Cross-sections follow Alkauskas, Yan and Van de Walle (Phys. Rev. B 90, 075202), on each method's anharmonic curves. All take HSE06's electron–phonon coupling with the bands within 26 meV of the edge, uncorrected for the cell's charge, and a point charge's Sommerfeld factor at HSE06's harmonic mean mass. That analysis is by our own code. There is no spin–orbit coupling, dispersion term, vibrational entropy or narrowing of the gap by vibrations.", "lab_check": {"result": "This kind missed most of the marks that were set before it was compared with measurements. Only its levels passed. The figures are HSE06's, mostly for Si, Ge and GaN, and no gate oxide or silicon nitride was checked.", "levels": "Passed in HSE06 and DD-r²SCAN, and missed in the other two. 55 of 57 were found, and missed by 0.13 eV on average (10% of the gap), and by up to 0.67. DD-r²SCAN's missed by 0.13, HISS's by 0.18 and r²SCAN's by 0.28. Differences within a host missed by 0.14 eV, which is 90% of their mean size, though those over 0.2 eV had the right sign in 93% of pairs. The only three in oxides (Ga₂O₃ and ZnO) were all about 0.4 eV too shallow (34 to 71% of their depth). HSE06's gaps of GaN and AlN are 8% too narrow, and the other hybrids' 5 to 16% too wide. Oxides' gaps may be further off.", "relaxation_energies": "Missed. 20 were too large by 0.17 eV on average (53% of the measured mean), as an offset and not a factor, and the other hybrids' were larger still. In GaN about 0.07 eV of that comes from how the measured ones are defined. Changes within a host were good to 28%, and those over 0.1 eV had the right sign in 96% of pairs. Ten phonon energies were 37% too low, largely as they leave out the ions beyond the cell.", "light": "Missed. All 16 energies were too low, by 0.45 eV on average (17%; DD-r²SCAN's missed by 12% and HISS's by 11%) and by up to 1.3 in ZnO, though changes over 0.2 eV within a host all had the right sign. Ten widths in GaN were within 11% on average, but their order was unreliable.", "cross_sections": "Missed badly. 30 of 44 got a value. The 16 that release under three times their relaxation energy were off by a median factor of 10, and by up to 10⁵. The other 14 were off by a median factor of about 6,000, and by up to 10¹⁰ or more, nearly all too low, as were all 7 at attractive centres.", "barriers": "Missed. The cross-sections' own had a value for only 11, which missed by 0.02 eV on average, or as much as their size. Of the 16 classical barriers on the curves, 8 were under 0.1 eV, and the rest were 0.12 to 2.3 eV. So a high barrier or a small cross-section here doesn't show that the real capture is slow."}, "known_error": "A random sample, of 69 levels of 25 defects, was repeated in HSE06 in a cell about twice as large, at one k-point. In gaps over 2 eV the levels moved by 0.3% of the gap on average, the relaxation energies by 1.5% of their mean and the barriers by 5% of theirs. In narrower gaps those were 1.3%, 7% and 27%, the last mostly in a few cases. Cross-sections typically moved under twofold, but at worst by over 10⁵ (in Ge). By the later, fuller set of those repeats, about one in nine distances between the minima, and one in seven Huang–Rhys factors, moved by 10% or more. Searching 26 crossings in all coordinates changed their barriers by about 20% of their mean, and lowered 5 by over 0.1 eV. In a small cell, VASP's HSE06 repeated 172 sums of the two relaxation energies to 0.3% of their mean in the wider gaps, and to 0.5% in the narrower. In one more it ended in another electronic state, and was 55% higher. A barrier that rests on an extended curve is rough. Searching 61 defects again, with three times the random moves, found a lower state at 7 of their 183 stable charges (4%).", "definitions": "Q is the mass-weighted distance along the straight line from the higher charge's minimum (x = 0) to the lower's (x = 1). A charge's relaxation energy is its energy at the other's structure above its own minimum. Its phonon energy is from the cell's curvature along Q about that minimum, and its Huang–Rhys factor counts the phonons in its relaxation. A barrier on the curves is the least classical energy at which the two states meet, with the carrier at its band's edge. Tunnelling or a crossing off the line can make a real activation energy far lower, and a repulsive centre's field adds to it. Marcus's is (released − λ)²/4λ, for the mean relaxation energy λ, where the two are within twofold. A capture is inverted if it releases more than the final charge's relaxation energy. Light's energies are vertical ones, between the level and that band's edge. They're given where they lie in the gap and both charges keep the carrier on the defect, and don't show that it glows. A width is at half height, for a Gaussian. It takes one vibration along the line for all those in the cell, and so is narrower than they would give wherever soft and stiff ones both take part. A cross-section is for direct capture by many phonons alone, into one final structure, and is the coefficient over √(3kT/m), with the density-of-states mass. It leaves out capture through excited or hydrogen-like states, other vibrations, Auger capture and light, so a real one can be far larger. The carrier is taken to be in its band, though many oxides trap holes by themselves. A host's atom between the sites, with an empty site beside it, has sometimes just swung aside by about 1 Å, with its bonds whole. A small v is a vacancy.", "notes_with_values_in_HSE06_unless_they_name_another_method": ["In this host HSE06 traps a hole with no defect, about 0.11 eV from its band's edge. So a defect binds one only by as much as its level is deeper than that.", "Some of these results are doubtful; see the notes after them."], "band_gap_eV": {"HSE06": 5.72, "DD-r²SCAN": 6.58, "HISS": 6.58, "r²SCAN": 4.59}, "level_above_valence_band_eV": {"HSE06": 4.6, "DD-r²SCAN": 5.11, "HISS": 5.26, "r²SCAN": 3.83}, "distance_between_the_minima_u½Å": {"HSE06": 2.7, "DD-r²SCAN": 2.68, "HISS": 2.74, "r²SCAN": 2.6}, "longest_move_of_an_atom_Å": {"HSE06": 0.16, "DD-r²SCAN": 0.16, "HISS": 0.16, "r²SCAN": 0.15}, "part_of_each_relaxation_energy_from_ions_beyond_the_cell_eV": 0.28, "states": [{"charge": 0, "net_spin_μB": 1, "structure_in_HSE06": "One Sc lies on a 7-fold site of Hf, with 6 O at 2.04 to 2.22 Å. A 3-fold site of O is empty, 2.16 Å from the Sc.", "relaxation_energy_eV": {"HSE06": 1.01, "DD-r²SCAN": 1.03, "HISS": 1.08, "r²SCAN": 0.93}, "phonon_energy_meV": {"HSE06": 29, "DD-r²SCAN": 30, "HISS": 30, "r²SCAN": 29}, "Huang_Rhys_factor": {"HSE06": 28.0, "DD-r²SCAN": 28.0, "HISS": 30.0, "r²SCAN": 26.0}}, {"charge": -1, "net_spin_μB": 0, "structure_in_HSE06": "One Sc lies on a 7-fold site of Hf, with 6 O at 2.05 to 2.33 Å. A 3-fold site of O is empty, 1.99 Å from the Sc.", "relaxation_energy_eV": {"HSE06": 0.94, "DD-r²SCAN": 0.96, "HISS": 1.0, "r²SCAN": 0.85}, "phonon_energy_meV": {"HSE06": 28, "DD-r²SCAN": 29, "HISS": 29, "r²SCAN": 27}, "Huang_Rhys_factor": {"HSE06": 27.0, "DD-r²SCAN": 27.0, "HISS": 28.0, "r²SCAN": 24.0}}], "electron_capture": {"reaction": "Sc_Hf–v_O(0) + e⁻ → Sc_Hf–v_O(-1)", "centre": "neutral", "energy_released_eV": {"HSE06": 1.12, "DD-r²SCAN": 1.47, "HISS": 1.32, "r²SCAN": 0.76}, "barrier_on_the_curves_eV": {"HSE06": 0.01, "DD-r²SCAN": 0.08, "HISS": 0.03, "r²SCAN": 0.0}, "Marcus's_barrier_eV": {"HSE06": 0.01, "DD-r²SCAN": 0.06, "HISS": 0.02, "r²SCAN": 0.0}, "emitted_light_eV": {"HSE06": 0.19, "DD-r²SCAN": 0.52, "HISS": 0.31}, "absorbed_light_that_frees_the_carrier_eV": {"HSE06": 2.13, "DD-r²SCAN": 2.5, "HISS": 2.39, "r²SCAN": 1.68}, "doubts_on_the_cross_section": "The coupling along the line is very weak, as it is where symmetry forbids it, so other vibrations, or a band just past the edge, may carry the capture.", "direct_multiphonon_cross_section_at_300_K_cm²": {"HSE06": 3.5e-17, "DD-r²SCAN": 6.4e-18, "HISS": 2.3e-17, "r²SCAN": 3.8e-17}, "its_range_among_the_hybrids_in_decades": 0.7, "in_HSE06": {"coupling_eV_per_u½Å": 0.0014, "coupling_taken_at": "Sc_Hf–v_O(-1)", "Sommerfeld_factor_at_300_K": 1.0, "coefficient_at_300_K_cm³_per_s": 3.3e-10, "cross_section_cm²": {"150 K": 4.8e-17, "450 K": 2.8e-17}, "its_activation_energy_near_300_K_eV": -0.01}}, "hole_capture": {"reaction": "Sc_Hf–v_O(-1) + h⁺ → Sc_Hf–v_O(0)", "centre": "attractive", "energy_released_eV": {"HSE06": 4.6, "DD-r²SCAN": 5.11, "HISS": 5.26, "r²SCAN": 3.83}, "barrier_on_the_curves_eV": {"HSE06": "over 2.5", "DD-r²SCAN": "over 2.5", "HISS": "over 2.5"}, "Marcus's_barrier_eV": {"HSE06": "over 2.5", "DD-r²SCAN": "over 2.5", "HISS": "over 2.5", "r²SCAN": 2.44}, "emitted_light_eV": {"HSE06": 3.59, "DD-r²SCAN": 4.08, "HISS": 4.18, "r²SCAN": 2.9}, "its_width_at_0_K_eV": {"HSE06": 0.5, "DD-r²SCAN": 0.5, "HISS": 0.51, "r²SCAN": 0.48}, "absorbed_light_that_frees_the_carrier_eV": {"HSE06": 5.53, "DD-r²SCAN": 6.06, "HISS": 6.27}, "doubts_on_the_cross_section": "In HSE06 the capture releases over three times its relaxation energy, where one vibration gives far too little, and other routes usually take over. The coupling along the line is very weak, as it is where symmetry forbids it, so other vibrations, or a band just past the edge, may carry the capture. An attractive centre often captures much faster through its hydrogen-like states.", "direct_multiphonon_cross_section_at_300_K_cm²": {"HSE06": "under 1e-24", "DD-r²SCAN": "under 1e-24", "HISS": "under 1e-24", "r²SCAN": "under 1e-24"}, "in_HSE06": {"coupling_eV_per_u½Å": 0.0035, "coupling_taken_at": "Sc_Hf–v_O(0)", "Sommerfeld_factor_at_300_K": 15.0}}, "agreement_between_methods": {"the_level_lies": {"in the gap's upper half": "HSE06, DD-r²SCAN, HISS and r²SCAN"}, "the_lower_barrier_on_the_curves_is": {"the electron's": "HSE06, DD-r²SCAN, HISS and r²SCAN"}, "the_electron's_capture_is": {"inverted": "HSE06, DD-r²SCAN and HISS", "not inverted": "r²SCAN"}, "the_hole's_capture_is": {"inverted": "HSE06, DD-r²SCAN, HISS and r²SCAN"}, "range_of_λ_among_the_hybrids_as_percent_of_its_mean": 7}, "atoms_in_HSE06": {"orbital_that_takes_the_carrier": "By Löwdin's projections at x = 0.5 and one k-point, which can make like atoms differ, it has 31% on Hf1 (mostly d), 27% on Hf2 (mostly d) and 20% on Sc1 (mostly d), and 3% on the half of the atoms that is furthest from the defect.", "bonds_and_near_distances_that_change_most_Å_from_0_to_-1": ["Hf1–Sc1 4.094 → 3.819", "Hf2–Sc1 3.574 → 3.361", "O4–Sc1 2.151 → 2.331", "Hf2–Hf1 3.418 → 3.251", "Hf1–O12 2.198 → 2.308", "Hf1–O10 2.091 → 2.180", "Hf2–O13 2.091 → 2.173", "Hf2–O11 2.221 → 2.284", "Hf3–O6 2.197 → 2.142"], "shortest_distances_between_a_vacancy's_neighbours_Å": ["Hf–Hf 3.42 → 3.25 (3.31 in the perfect crystal)", "Hf–Sc 3.57 → 3.36 (3.41 in the perfect crystal)", "Hf–Sc 4.09 → 3.82 (3.91 in the perfect crystal)"], "columns": "atom | place at x = 0, in Å from the defect's middle | move to x = 1, in Å | moments at x = 0 and 1, in μB | Bader charges likewise", "nearest_atoms": ["Sc1 | 0.61 -0.80 -0.38 | -0.09 0.12 0.07 | 0.16 0.00 | 2.12 2.02", "O1 | -1.19 -1.75 -0.57 | -0.01 -0.02 -0.02 | 0.01 0.00 | -1.37 -1.37", "O2 | -0.23 0.04 -2.12 | 0.01 -0.04 -0.06 | 0.02 0.00 | -1.38 -1.37", "Hf1 | -2.41 1.92 0.10 | 0.11 -0.06 0.02 | 0.31 0.00 | 2.43 2.24", "O3 | 1.25 -2.22 1.10 | -0.02 0.02 0.01 | 0.00 0.00 | -1.40 -1.41", "O5 | 2.17 0.41 -1.34 | -0.01 0.01 0.01 | 0.00 0.00 | -1.41 -1.42", "Hf2 | 0.15 1.48 2.33 | -0.03 -0.04 -0.07 | 0.25 0.00 | 2.53 2.21", "O6 | 1.56 0.35 1.27 | 0.09 0.00 0.03 | 0.03 0.00 | -1.45 -1.44", "O7 | -1.58 2.51 1.95 | -0.01 0.01 0.04 | 0.03 0.00 | -1.40 -1.38", "O8 | -1.04 -0.05 2.96 | -0.01 -0.01 0.04 | 0.02 0.00 | -1.38 -1.38", "O9 | -1.13 3.31 -0.63 | -0.02 0.05 0.01 | 0.01 0.00 | -1.37 -1.37", "Hf3 | 2.32 -1.15 2.69 | 0.00 0.01 0.01 | 0.01 0.00 | 2.77 2.77", "O10 | -3.90 3.01 1.08 | 0.02 -0.01 0.01 | 0.01 0.00 | -1.40 -1.41", "O11 | 1.26 0.41 3.92 | 0.01 -0.02 0.01 | 0.00 0.00 | -1.41 -1.41", "O12 | -3.48 2.93 -1.53 | 0.01 0.00 -0.02 | 0.01 0.00 | -1.41 -1.41", "O13 | 0.79 2.93 3.70 | 0.00 0.00 -0.01 | 0.01 0.00 | -1.40 -1.41"]}, "curves_in_HSE06": {"columns": "x | Q in u½Å | the cell's energy in eV above its own minimum, of Sc_Hf–v_O(0) | of Sc_Hf–v_O(-1). Brackets mark a point that the curve leaves out, as one charge's electrons are changing their state there or before it, and a dash one that wasn't obtained.", "points": ["-1.82 | -4.92 | (2.536) | –", "-1.35 | -3.64 | 1.405 | (2.976)", "-0.89 | -2.41 | 0.606 | (2.133)", "-0.44 | -1.18 | 0.143 | 1.307", "0.00 | 0.00 | 0.000 | 0.652", "0.25 | 0.67 | 0.046 | 0.371", "0.50 | 1.35 | 0.183 | 0.167", "0.75 | 2.02 | 0.409 | 0.042", "1.00 | 2.70 | 0.724 | 0.000", "1.46 | 3.93 | 1.532 | 0.145", "1.93 | 5.21 | 2.677 | 0.608", "2.40 | 6.48 | 4.143 | 1.409", "2.88 | 7.78 | 5.995 | 2.612"]}, "host_crystal": {"primitive_cell_Å": ["5.1136 0.0000 -0.0068", "0.0000 5.1816 0.0000", "-0.8647 0.0000 5.2237"], "supercell_matrix": [[-1, 2, -1], [1, 2, 1], [2, -1, -1]], "nearest_image_Å": 12.4, "means_over_directions_in_r²SCAN": {"optical_permittivity": 4.55, "static_permittivity": 17.6, "mean_longitudinal_optical_phonon_meV": 83}, "masses_of_one_band_and_valley_in_HSE06": {"electron": {"density_of_states": 1.6, "harmonic_mean": 1.3}, "hole": {"density_of_states": 3.1, "harmonic_mean": 2.7}}}, "notes_on_the_results": {"notes_with_values_in_HSE06_unless_they_name_another_method": ["This Sc_Hf–v_O(-1) lies 0.06 eV above the lowest that was found at that charge, which lies on site 1 of O's 2 kinds (4 Hf at a mean 2.20 Å in the crystal). The level between the two charges' lowest states, which needs a change of site, is at 4.54 eV from the valence band's edge."]}, "run_times": ["HSE06 relaxation and search for lower electronic states in our DFT code, 4 runs (143 atoms): 30 to 40 s each on one H100.", "HSE06 in our DFT code: both charges' relaxations, the points of both curves, and the searches for lower electronic states (143 atoms): 257 s on one H100.", "HSE06 relaxation of the perfect supercell, and band edges in the primitive cell, in our DFT code (144 atoms): 19 s on one H200.", "HSE06 electron–phonon couplings with the band edges in our DFT code (143 atoms): 168 s on one H100.", "DD-r²SCAN in our DFT code: both charges' relaxations, the points of both curves, and the searches for lower electronic states (143 atoms): 283 s on one H100.", "DD-r²SCAN relaxation of the perfect supercell, and band edges in the primitive cell, in our DFT code (144 atoms): 17 s on one H200.", "HISS in our DFT code: both charges' relaxations, the points of both curves, and the searches for lower electronic states (143 atoms): 281 s on one H100.", "HISS relaxation of the perfect supercell, and band edges in the primitive cell, in our DFT code (144 atoms): 49 s on one H200.", "r²SCAN in our DFT code: both charges' relaxations, the points of both curves, and the searches for lower electronic states (143 atoms): 1,428 s on 32 vCPUs (AMD EPYC 9755).", "r²SCAN relaxation of the perfect supercell, and band edges in the primitive cell, in our DFT code (144 atoms): 20 s on 32 vCPUs (AMD EPYC)."]}